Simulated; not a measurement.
{"formula": "Cs4Au2HBr", "space_group": "P2/m", "property": "relaxed structure and formation energy", "method": {"name": "r²SCAN+rVV10", "program": "our DFT code"}, "notes": ["A learned potential took the relaxation's first steps, and DFT finished it. No distortion of lower symmetry was looked for, except any that an order of spins or orbitals brings, so the crystal may be unstable against one.", "The values with spin–orbit coupling rest on a further run, with no atom moved. All the others leave it out. In our tests on six compounds, our DFT code and VASP differed by 0.01 eV per atom on average in the coupling's effect on the formation energy.", "The hull is built from a list of measured and predicted phases of these elements, in the same method. Most of those were relaxed by a learned potential and then loosely by DFT, which in a few left the potential's cell as it was.", "In our tests the cohesive energies of 22 transition metals missed by 0.4 eV per atom on average, and a compound carries its elements' errors in proportion.", "A label such as Cs1 counts that element's sites, in the structure's order.", "The formation energy is relative to bcc Cs, fcc Au, H₂ molecules and solid Br₂.", "Our list of phases has no other structure of this formula, so none was compared.", "In our tests on compounds of Rh, Ir, Pd, Pt or Au with oxygen or a halogen, the gap in r²SCAN+rVV10 was typically 30 to 50% narrower than HSE06's, which may itself be too wide."], "values": {"formation_energy_eV_per_atom": -0.663, "energy_above_hull_meV_per_atom": 87, "cohesive_energy_eV_per_atom": 2.48, "band_gap_eV": 2.34, "gap_is_direct": false, "least_direct_gap_eV": 2.36, "density_g_per_cm3": 4.84, "volume_Å3_per_atom": 43.15, "magnetic_order": "none", "formation_energy_with_spin_orbit_eV_per_atom": -0.63, "band_gap_with_spin_orbit_eV": 2.29, "least_direct_gap_with_spin_orbit_eV": 2.31, "dimensions_of_bonding": 3, "is_polar": false, "nearest_neighbours_Å": {"Cs–H": 3.34, "Cs–Au": 3.5, "Cs–Br": 3.52}, "neighbours": {"Cs1": "2 H at 3.37 Å, 3 Au (1 at 3.51 and 2 at 3.65 Å) and 1 Br at 3.52 Å", "Cs2": "1 H at 3.34 Å, 3 Au (2 at 3.50 and 1 at 3.67 Å) and 2 Br at 3.52 Å", "Au1": "6 Cs (4 at 3.50 and 2 at 3.51 Å) [octahedron, angles 85 to 95°]", "Au2": "6 Cs (4 at 3.65 and 2 at 3.67 Å) [octahedron, angles 85 to 95°]", "H": "6 Cs (2 at 3.34 and 4 at 3.37 Å) [HCs₆ octahedron, angles 86 to 94°]", "Br": "6 Cs at 3.52 Å [BrCs₆ octahedron, angles 86 to 94°]"}, "lowest_mixture_of_other_formulas": [{"formula": "CsAu", "space_group": "Cmcm", "share_of_atoms": 0.5, "formation_energy_eV_per_atom": -0.321, "structure_is_from": "Alexandria"}, {"formula": "CsBr", "space_group": "Pm-3m", "share_of_atoms": 0.25, "formation_energy_eV_per_atom": -2.06, "structure_is_from": "the Materials Project"}, {"formula": "CsH", "space_group": "Pm-3m", "share_of_atoms": 0.25, "formation_energy_eV_per_atom": -0.3, "structure_is_from": "the Materials Project"}], "energy_above_that_mixture_meV_per_atom": 87}, "structure": {"cell": {"a": 8.559, "b": 4.926, "c": 8.663, "beta": 109.06}, "sites": [["Cs", "2m", 0.2298, 0, 0.731], ["Cs", "2n", 0.2368, 0.5, 0.26], ["Au", "1a", 0, 0, 0], ["Au", "1e", 0.5, 0.5, 0], ["H", "1f", 0, 0.5, 0.5], ["Br", "1g", 0.5, 0, 0.5]], "relaxed_in": "r²SCAN+rVV10", "before_relaxation": {"source": "a calculated one from the Alexandria database", "space_group": "P2/m", "cell": {"a": 8.793, "b": 5.069, "c": 8.863, "beta": 109.16}, "sites": [["Cs", "2m", 0.2319, 0, 0.7311], ["Cs", "2n", 0.239, 0.5, 0.2624], ["Au", "1a", 0, 0, 0], ["Au", "1e", 0.5, 0.5, 0], ["H", "1f", 0, 0.5, 0.5], ["Br", "1g", 0.5, 0, 0.5]]}}, "notes_on_the_results": {"notes": ["The CsAu in the mixture lies 4 meV per atom below a measured form, which is in space group Pm-3m (COD 1517937).", "The CsH in the mixture lies 7 meV per atom below a measured form, which is in space group Fm-3m (COD 9008622).", "No moments survive from a start with parallel spins.", "The band gap is indirect, from the zone-boundary point k = (0.5, 0.5, −0.5) to Γ. The least direct gap lies at Γ. Here k is in the reciprocal axes of the conventional cell."], "on_the_method": {"known_error": "On compounds with a large volume per atom in our tests, it missed measured formation enthalpies by 0.06 eV per atom and volumes by 1.7% on average. Its competing phases and elements may have used any of our builds. Put on one zero, their energies agreed within 0.13 meV per atom in nine of ten, but about one magnetic run in fifty ended in another state."}}, "run_times": {"relaxation_and_ground_state": ["The learned potential PET-MAD, first guess at the structure, which DFT may not use (8 atoms): 14 s on 4 vCPUs (AMD EPYC).", "Our DFT code, r²SCAN+rVV10 single point, 2 runs (8 atoms): 10 s (16 k-points) and 18 s (32 k-points, spin-polarised) on 4 vCPUs (Intel Xeon).", "Our DFT code, r²SCAN+rVV10 relaxation, 2 runs (8 atoms): 14 s (32 k-points, 6 steps) and 24 s (120 k-points, 2 steps) on 16 vCPUs (Intel Xeon).", "Our DFT code, r²SCAN+rVV10 single point with band energies (8 atoms, 32 k-points, bands at 68 k-points): 12 s on 16 vCPUs (Intel Xeon).", "Our DFT code, r²SCAN+rVV10 single point with band energies (8 atoms, 32 k-points, bands at 16 k-points): 15 s on 4 vCPUs (Intel Xeon).", "Our DFT code, r²SCAN+rVV10+SOC single point with band energies (8 atoms, 16 k-points, bands at 11 k-points): 10 s on 16 vCPUs (Intel Xeon).", "Together these used 20 vCPU-minutes."]}}